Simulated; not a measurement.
{"formula": "Ce5Sb3", "space_group": "P6_3/mcm", "property": "a calculation that gave no result", "of": {"calculation": "the Boltzmann equation for a magnet"}, "method": {"name": "An attempt at harmonic phonons and their coupling to each spin's electrons by linear response in PBEsol, without spin–orbit coupling, and then at the Boltzmann equation", "program": "dft"}, "notes": ["The remaining notes are on the crystal's structure and ground state.", "r²SCAN leaves the 4f electron of trivalent Ce at the Fermi level, which can make an insulator a metal. A partly filled 4f shell has several states in r²SCAN, and a calculation can end in one that is up to 0.1 eV per atom above the lowest.", "r²SCAN+rVV10 can give a metal moments that are too large, or that the real one lacks, and can choose the wrong order."], "structure": {"cell": {"a": 9.42, "c": 6.449}, "sites": [["Ce", "4d", "1/3", "2/3", 0], ["Ce", "6g", 0.2544, 0, 0.25], ["Sb", "6g", 0.6163, 0, 0.25]], "relaxed_in": "r²SCAN+rVV10", "starting_structure": "a calculated one from the Materials Project"}, "ground_state": {"method": "r²SCAN+rVV10", "program": "dft", "energy_above_hull_meV_per_atom": 33, "magnetic_order": "ferrimagnetic"}, "notes_on_the_results": {"notes": ["It was stopped before it finished."]}, "run_times": {"this_calculation": ["PBEsol single point (16 atoms, 36 k-points, spin-polarised): 33 s on 4 vCPUs (Intel Xeon).", "PBEsol single point (16 atoms, 288 k-points, spin-polarised): 78 s on 16 vCPUs (Intel Xeon).", "PBEsol relaxation (16 atoms, 96 k-points, spin-polarised, 6 steps): 66 s on 16 vCPUs (Intel Xeon).", "PBEsol DFPT electron–phonon coupling with its ground state and Boltzmann resistivity, unfinished (16 atoms, 6×6×6 k-mesh, 2×2×2 q-mesh, spin-polarised): 20 h on 60 vCPUs (Intel Xeon).", "Together these used 1201 vCPU-hours."]}}